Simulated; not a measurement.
{"formula": "BaZrSi3O9", "space_group": "P-6c2", "property": "vacancy", "of": {"defect": "O vacancy", "site": ["O", "6k", 0.4213, 0.2842, 0.25], "charge": 0}, "method": {"name": "r²SCAN supercell, relaxed in a fixed cell", "program": "dft", "known_error": "In 25 pure metals the vacancy's energy was 0.3 eV from the measured one on average and up to 1.1 eV off, and O's in twelve oxides 0.8 eV and up to 1.9; no alloy or metallic compound was checked, and of magnetic compounds only two oxides, whose O vacancies were 0.3 and 0.9 eV too high."}, "notes": ["It is in a supercell of 84 atoms that repeats every 10.1 Å.", "In the compound the chemical potential of O is at most its element's, and wherever it is lower, the vacancy costs less by as much.", "Only the neutral defect was calculated, though in a crystal with a gap a charged one may cost less.", "An element's sites are numbered in the order in which the structure lists them.", "The remaining notes are on the crystal's structure and ground state.", "The gap in r²SCAN is typically 20 to 30% too narrow, by our tests."], "structure": {"cell": {"a": 6.785, "c": 10.059}, "sites": [["Ba", "2a", 0, 0, 0], ["Zr", "2c", "1/3", "2/3", 0], ["Si", "6k", 0.4436, 0.054, 0.25], ["O", "6k", 0.4213, 0.2842, 0.25], ["O", "12l", 0.0857, 0.4061, 0.117]], "relaxed_in": "r²SCAN", "starting_structure": "a calculated one from the Materials Project"}, "values": {"formation_energy_with_its_atom_put_in_its_element_eV": 5.88, "the_same_with_no_atom_moved_eV": 6.58, "element_as": "O₂ molecules", "change_of_net_moment_muB": 0.0}, "ground_state": {"method": "r²SCAN", "program": "dft", "energy_above_hull_meV_per_atom": 0, "magnetic_order": "none"}, "notes_on_the_results": {"notes": ["Of the sites that DFT relaxed, the cheapest is O1.", "Relaxing moves the nearest atoms: 2 Si by 0.21 Å inwards. The only distance that shortens by 0.4 Å or more, to under 3.6 Å, is Si–Si, from 3.01 to 2.52 Å.", "The crystal's gap in r²SCAN is 5.38 eV, and the vacancy leaves 2.0 electrons in it, about 0.6 eV above the valence band.", "A learned potential (PET-OMat) gave DFT its first guesses, and found no other low minimum by pushing the atoms around this vacancy. Also relaxed: O2, 0.27 eV higher (its largest move is Si's 0.29 Å and its highest filled level lies about 1.8 eV above the valence band)."]}, "run_times": {"this_property": ["The learned potential PET-OMat, relaxations of a supercell with a vacancy (83 atoms, 2 defect positions): 1.9 min on 16 vCPUs (AMD EPYC).", "r²SCAN relaxation in a fixed cell, 3 runs (2×2×2 k-mesh): from 34 s (84 atoms, 5 steps) to 99 s (83 atoms, 6 steps) on 16 vCPUs (Intel Xeon), summing to 2.9 min.", "r²SCAN single point, 7 runs (83 atoms): from 27 s (2×2×2 k-mesh) to 99 s (2×2×2 k-mesh, spin-polarised) on 16 vCPUs (Intel Xeon), summing to 7.8 min.", "r²SCAN single point, 2 runs (28 atoms): 29 s (24 k-points) and 48 s (81 k-points) on 4 vCPUs (Intel Xeon).", "Together these used 3.4 vCPU-hours.", "Its runs, timed or not, include those on the perfect crystal, but not any shared ones behind its element's energy."]}}